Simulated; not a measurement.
{"formula": "V3Au", "space_group": "Cmmm", "property": "Bader charges", "method": {"name": "r²SCAN, with Bader's analysis of the density", "program": "our DFT code", "known_error": "In our tests on over 100 crystals, our DFT code's and VASP's mean charges of an element differed by 0.01 e in the median, and by about 0.3 e at most, in perchlorates, where our DFT code's match a calculation with all the electrons."}, "notes": ["Sites are numbered by element in the order of the structure's list, and are given only where an element's atoms differ by 0.05 e or more.", "A Bader charge is not an oxidation state: in a salt it's usually smaller, and in an alloy it also counts how the atoms share the space.", "Our own script averages the atoms' charges, and gives any maximum of the density on a bond between two like atoms of a non-metal or metalloid to those atoms.", "Electrons between the atoms, as in an electride, count as an atom's unless the density has a maximum there.", "The values leave out spin–orbit coupling.", "The remaining notes are on the crystal's structure and ground state.", "r²SCAN can give a metal moments that are too large, or that the real one lacks, and can choose the wrong order."], "caution": "The crystal's structure or ground state is in some doubt; see the notes after the results.", "structure": {"cell": {"a": 3.197, "b": 4.293, "c": 8.499}, "sites": [["V", "2a", 0, 0, 0], ["V", "4l", 0, 0.5, 0.234], ["Au", "2d", 0, 0, 0.5]], "relaxed_in": "r²SCAN", "starting_structure": "a guess, made by putting other elements into another crystal's structure, and relaxing or resizing it with learned potentials"}, "values": {"mean_charges_e": {"V": 0.27, "Au": -0.81}, "charges_of_unlike_sites_e": {"V1": 0.13, "V2": 0.34}, "mean_basin_volumes_Å3": {"V": 13.1, "Au": 19.2}}, "ground_state": {"method": "r²SCAN", "program": "our DFT code", "energy_above_hull_meV_per_atom": 108, "magnetic_order": "antiferromagnetic"}, "notes_on_the_results": {"notes": ["The remaining notes are on the crystal's structure and ground state.", "The crystal lies 108 meV per atom above another structure of this formula, one from the Materials Project in space group Pm-3n.", "In its magnetic order, a distortion strains the crystal by up to 0.5%, which is averaged out in the structure that is given."]}, "run_times": {"this_property": ["Our DFT code, r²SCAN single point with Bader charges (8 atoms, 1,936 k-points, spin-polarised): 1.9 min on 16 vCPUs (Intel Xeon)."]}}